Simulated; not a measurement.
{"formula": "HfCo4Rh", "space_group": "F-43m", "property": "magnetic ground state among collinear orders", "method": {"name": "r²SCAN", "program": "dft", "known_error": "On metals of V to Ni other than oxides and halides in our tests, it told rightly whether a magnet has a net moment or is an antiferromagnet in 82 of 96, made strong magnets' net moments 14% too large on average, and gave moments to 13 of 22 that have no magnetic order. Its competing phases and elements may have used any of our builds. Put on one zero, their energies agreed within 0.13 meV per atom in nine of ten, but about one magnetic run in fifty ended in another state."}, "notes": ["The moments are spins alone, and a site's is that within a sphere whose radius is about 0.4 of its atom's shortest bond.", "The values with spin–orbit coupling rest on a further run, with no atom moved and the spins started along c. All the others leave it out.", "Moments that are too large can reverse the polarisation's sign, as they do in iron.", "r²SCAN puts the magnetic metals Cr, Fe and Co too low in energy beside many of their compounds, so one that has been made can seem unstable, most of all where that element is among its competing phases.", "In our tests r²SCAN made most magnetic metals' net moments too large, a few by over half. A weak moment can be several times too large, and even a large one may not be real.", "The magnetic orders were compared without spin–orbit coupling, which is strong on Rh, and can change which is lowest."], "caution": "Some of these results are doubtful; see the notes after them.", "values": {"magnetic_order": "ferromagnetic", "kind_of_order_is_decided_in_this_method": true, "net_moment_μB_per_formula_unit": 7.06, "magnetisation_T": 1.07, "site_moments_μB": {"Hf": -0.31, "Co": 1.85, "Rh": 0.71}, "spin_polarisation_at_fermi_level_percent": -41, "with_spin_orbit": {"sizes_of_spin_moments_μB": {"Hf": 0.31, "Co": 1.87, "Rh": 0.73}, "net_spin_moment_μB_per_formula_unit": 7.19}, "without_it_on_the_same_k_points": {"sizes_of_spin_moments_μB": {"Hf": 0.31, "Co": 1.87, "Rh": 0.74}, "net_spin_moment_μB_per_formula_unit": 7.19}, "list_of_orders": [{"order": "parallel spins", "energy_meV_per_magnetic_atom": 0}, {"order": "spins opposed in 1/4 of the Co–Co pairs at 2.38 Å and half of the Co–Rh pairs at 2.80 Å (0.2 μB on Rh)", "energy_meV_per_magnetic_atom": 167}, {"order": "spins opposed in 1/3 of the Co–Co pairs at 2.38 Å and 1/3 of the Co–Rh pairs at 2.80 Å (0.2 μB on Rh)", "energy_meV_per_magnetic_atom": 170}]}, "structure": {"cell": {"a": 6.742}, "sites": [["Hf", "4a", 0, 0, 0], ["Co", "16e", 0.6253, 0.6253, 0.6253], ["Rh", "4c", 0.25, 0.25, 0.25]], "relaxed_in": "r²SCAN", "starting_structure": "a calculated one from the Alexandria database"}, "ground_state": {"method": "r²SCAN", "program": "dft", "energy_above_hull_meV_per_atom": 53}, "notes_on_the_results": {"notes": ["By their coarse meshes of k-points, the list's energies can be several meV off.", "The polarisation is averaged over about 0.1 eV, and is negative since it favours the minority spin.", "The opposed moments on Hf are too small to count in the order's name, and over 0.5 μB they would make it ferrimagnetic.", "This is the lowest state found from 12 collinear starts. The list's distances and energies, per Co, are from rougher runs with fewer k-points, on the structure relaxed from parallel spins. With the two compared states relaxed and with the full k-points, the best other state (spins opposed in 1/4 of the Co–Co pairs at 2.38 Å and 1/4 of Co–Rh at 2.80 Å) lies 150 meV per Co higher. The list leaves out further states, from +187 up."]}}